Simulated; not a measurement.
{"formula": "C22H18Ag4N4O8", "space_group": "P-1", "property": "orbital make-up of the electronic states", "method": {"name": "r²SCAN+rVV10, with Löwdin's projections of the states", "program": "our DFT code", "known_error": "In our tests on 61 crystals, our DFT code and VASP agreed within 0.05 eV on a centre and 1 point on a share nine times in ten, but another choice of orbitals often changes a share by 10 to 60% of itself, and typically moves a centre by 0.1 eV, or by 0.3 for an early metal's d and 0.7 for a metal's p."}, "notes": ["Our DFT code projects the states on free atoms' orbitals, made orthogonal by Löwdin's method, and our own script averages over energy, so counts and shares are approximate.", "A shell's centre is the mean energy of the middle 80% of its filled states, over all its element's atoms, and its marks are the means around their 10% and 90% points. Its count includes its share of the bonds, so a formally empty shell has one too.", "What a shell has below the lowest energy that is counted, as in the 2s bands of N, O and F, is left out, so its count can be short.", "Energies are from the valence-band top, and states are counted down to −12 eV. A shell may have gaps between its marks, so its centre is a mean and needn't be a level. Weight in a distant band can pull a mark far out, and the centre too.", "The shares of the highest filled and the lowest empty state are means over any states that are degenerate with them. Those within 0.3 eV can differ, since a flatter band nearby can outweigh that state.", "The rest of the states lies in shells that aren't named, such as most elements' outer s, or in no orbital, as between the atoms. Most metals' empty p shells aren't projected on, so their neighbours' counts and shares take in part of that weight.", "The remaining notes are on the crystal's structure and ground state.", "r²SCAN+rVV10 puts Cu's and Ag's filled d levels too high, so such a compound's gap is typically 0.6 to 1.1 eV too narrow, and can close."], "values": {"filled_shells": {"Ag 4d": {"electrons_per_atom": 9.9, "centre_eV": -1.61, "lower_mark_eV": -3.3, "upper_mark_eV": -0.4}, "C 2p": {"electrons_per_atom": 2.5, "centre_eV": -5.51, "lower_mark_eV": -9.3, "upper_mark_eV": -1.9}, "O 2p": {"electrons_per_atom": 4.7, "centre_eV": -3.57, "lower_mark_eV": -7.3, "upper_mark_eV": -0.6}, "N 2p": {"electrons_per_atom": 3.4, "centre_eV": -5.25, "lower_mark_eV": -9.5, "upper_mark_eV": -1.8}, "H 1s": {"electrons_per_atom": 0.6, "centre_eV": -5.64, "lower_mark_eV": -9.0, "upper_mark_eV": -3.6}}, "shares_within_0.3_eV_of_the_valence_band_top_percent": {"Ag 4d": 48, "O 2p": 34, "C 2p": 7, "N 2p": 6, "H 1s": 1, "the rest": 5}, "shares_within_0.3_eV_of_the_conduction_band_bottom_percent": {"N 2p": 52, "C 2p": 37, "Ag 4d": 4, "H 1s": 2, "O 2p": 1, "the rest": 5}, "shares_of_the_highest_filled_state_percent": {"Ag 4d": 44, "O 2p": 34, "C 2p": 9, "N 2p": 6, "H 1s": 1, "the rest": 6}, "shares_of_the_lowest_empty_state_percent": {"N 2p": 53, "C 2p": 35, "Ag 4d": 5, "H 1s": 2, "O 2p": 1, "the rest": 5}}, "structure": {"cell": {"a": 6.262, "b": 9.057, "c": 10.634, "alpha": 64.05, "beta": 81.54, "gamma": 83.21}, "sites": [["Ag", "2i", 0.1539, 0.133, 0.2656], ["Ag", "2i", 0.2861, 0.0095, 0.6351], ["C", "2i", 0.1874, 0.7561, 0.5206], ["C", "2i", 0.2075, 0.4034, 0.9232], ["C", "2i", 0.2279, 0.2321, 0.9368], ["C", "2i", 0.2416, 0.9515, 0.0718], ["C", "2i", 0.2576, 0.2018, 0.8174], ["C", "2i", 0.2739, 0.9218, 0.9525], ["C", "2i", 0.2998, 0.7542, 0.9579], ["C", "2i", 0.3129, 0.5412, 0.4359], ["C", "2i", 0.3563, 0.6279, 0.5092], ["C", "2i", 0.3785, 0.3262, 0.3493], ["C", "2i", 0.4518, 0.4136, 0.4261], ["O", "2i", 0.0861, 0.8378, 0.4151], ["O", "2i", 0.1588, 0.7664, 0.6368], ["O", "2i", 0.2959, 0.4111, 0.2382], ["O", "2i", 0.3934, 0.1687, 0.4047], ["N", "2i", 0.2183, 0.1039, 0.0644], ["N", "2i", 0.2797, 0.0504, 0.8249], ["H", "2i", 0.0777, 0.4752, 0.8593], ["H", "2i", 0.175, 0.7393, 0.9028], ["H", "2i", 0.1782, 0.4041, 0.0266], ["H", "2i", 0.1637, 0.5724, 0.3869], ["H", "2i", 0.2318, 0.8513, 0.1768], ["H", "2i", 0.2627, 0.3033, 0.7132], ["H", "2i", 0.2906, 0.6579, 0.0652], ["H", "2i", 0.3564, 0.4653, 0.8695], ["H", "2i", 0.4547, 0.7378, 0.901]], "relaxed_in": "r²SCAN+rVV10", "starting_structure": "a measured one from the Crystallography Open Database"}, "ground_state": {"method": "r²SCAN+rVV10", "program": "our DFT code", "energy_above_hull_meV_per_atom": 245, "magnetic_order": "none"}, "run_times": {"this_property": ["Our DFT code, r²SCAN+rVV10 single point with density of states (56 atoms, 36 k-points, 378-point k-mesh for the density of states): 1.8 min on 16 vCPUs (AMD EPYC)."]}}